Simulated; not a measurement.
{"formula": "La4Ge2Sb", "space_group": "I-42d", "property": "orbital make-up of the electronic states", "method": {"name": "r²SCAN, with Löwdin's projections of the states", "program": "our DFT code", "known_error": "In our tests on 61 crystals, our DFT code and VASP agreed within 0.05 eV on a centre and 1 point on a share nine times in ten, but another choice of orbitals often changes a share by 10 to 60% of itself, and typically moves a centre by 0.1 eV, or by 0.3 for an early metal's d and 0.7 for a metal's p."}, "notes": ["Our DFT code projects the states on free atoms' orbitals, made orthogonal by Löwdin's method, and our own script averages over energy, so counts and shares are approximate.", "A shell's centre is the mean energy of the middle 80% of its filled states, over all its element's atoms, and its marks are the means around their 10% and 90% points. Its count includes its share of the bonds, so a formally empty shell has one too.", "Energies are from the Fermi level, and states are counted down to −12 eV, or −17 for La 5d, Ge 4s, Ge 4p, Sb 5s and Sb 5p. A shell may have gaps between its marks, so its centre is a mean and needn't be a level. Weight in a distant band can pull a mark far out, and the centre too.", "Densities of states are of both spins, and are converged to about 5%, except beside narrow peaks and in dips. Those at the Fermi level are averaged over about 0.1 eV, so beside a steep edge they take in its tail.", "The rest of the states lies in shells that aren't named, such as most elements' outer s, or in no orbital, as between the atoms. Most metals' empty p shells aren't projected on, so their neighbours' counts and shares take in part of that weight.", "The d shell of La is wide enough to take in part of the neighbours' states, so its weight in the filled states and at the Fermi level can be too high.", "The f shell of La is empty in the free atom, so its count is mixed in from other states, and its weight in the filled states and at the Fermi level depends much on the projection.", "These states are calculated without spin–orbit coupling, which would split Sb 5p."], "caution": "The crystal's structure or ground state is in some doubt; see the notes after the results.", "values": {"filled_shells": {"La 5d": {"electrons_per_atom": 2.0, "centre_eV": -2.07, "lower_mark_eV": null, "upper_mark_eV": -0.5}, "La 4f": {"electrons_per_atom": 0.1, "centre_eV": -1.49, "lower_mark_eV": -4.1, "upper_mark_eV": -0.5}, "Ge 4s": {"electrons_per_atom": 1.4, "centre_eV": -7.81, "lower_mark_eV": -8.0, "upper_mark_eV": -7.4}, "Ge 4p": {"electrons_per_atom": 3.0, "centre_eV": -1.58, "lower_mark_eV": -2.7, "upper_mark_eV": -0.9}, "Sb 5s": {"electrons_per_atom": 1.5, "centre_eV": -9.36, "lower_mark_eV": -9.5, "upper_mark_eV": -8.8}, "Sb 5p": {"electrons_per_atom": 3.7, "centre_eV": -2.62, "lower_mark_eV": -3.3, "upper_mark_eV": -1.4}}, "states_at_the_fermi_level_per_eV_per_atom": 0.84, "mean_states_per_eV_per_atom_in_ranges_from_the_fermi_level": {"−1.5 to 0 eV": 0.66, "−0.3 to 0 eV": 0.46, "0 to 0.3 eV": 1.08, "0 to 1.5 eV": 1.11}, "shares_at_the_fermi_level_percent": {"La 5d": 82, "La 4f": 6, "Ge 4p": 5, "Sb 5p": 2, "the rest": 5}, "states_at_the_fermi_level_per_eV_per_atom_of_its_element": {"La 5d": 1.22, "La 4f": 0.094, "Ge 4s": 0.009, "Ge 4p": 0.14, "Sb 5s": 0.009, "Sb 5p": 0.091}}, "structure": {"cell": {"a": 9.552, "c": 9.432}, "sites": [["La", "16e", 0.0675, 0.1762, 0.3155], ["Ge", "8d", 0.3704, 0.25, 0.125], ["Sb", "4a", 0, 0, 0]], "relaxed_in": "r²SCAN", "starting_structure": "a calculated one from the Alexandria database"}, "ground_state": {"method": "r²SCAN", "program": "our DFT code", "energy_above_hull_meV_per_atom": 8, "magnetic_order": "ferromagnetic", "kind_of_order_is_decided_in_this_method": false}, "notes_on_the_results": {"notes": ["Part of La 5d lies far down, among the s bands, which pull its lower mark down to −6.3 eV, so that isn't given as a value.", "Within 1.5 eV of the Fermi level the density of states, per eV and atom and averaged over about 0.1 eV, is highest (2.44) at the upper end of that range. Within 1.5 eV of the Fermi level it is lowest (0.020) at −0.50 eV.", "The remaining notes are on the crystal's structure and ground state.", "The magnetic order is undecided, since the lowest states are too close to rank with confidence. DFT often gives a metal weak moments that the real one lacks, so this one's may not be real."]}, "run_times": {"this_property": ["Our DFT code, r²SCAN single point with density of states (14 atoms, 6×6×6 k-mesh, 10×10×10 k-mesh for the density of states, spin-polarised): 3.4 min on 16 vCPUs (AMD EPYC)."]}}